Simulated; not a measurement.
{"formula": "KCuUS3", "space_group": "Cmcm", "property": "phonon spectrum", "method": {"name": "harmonic phonons by finite displacements in r²SCAN", "program": "The DFT code for the forces and phonopy 4.13 for the interpolation, with our own scripts for the force constants and sums", "known_error": "Our tests against measurement had no spectrum whose electrons changed their state."}, "notes": ["Wavevectors q are in the reciprocal axes of the conventional cell. After ≡ comes the shortest equivalent one.", "The vibrations are calculated without spin–orbit coupling, which can shift them with such heavy atoms.", "The remaining notes are on the crystal's structure and ground state.", "A partly filled 5f shell has several states in r²SCAN, and a calculation can end in one that is up to 0.1 eV per atom above the lowest, with another gap and another ranking of the magnetic orders.", "The ground state's moments on uranium are the spins alone, without the orbital moments that spin–orbit coupling brings. The real moments on uranium, and their order, may be quite different, or they may vanish.", "r²SCAN puts the filled 5f levels of uranium too high and the empty ones too low, so the real gap may be much wider than r²SCAN's.", "With spin–orbit coupling a gap in r²SCAN is usually too narrow, so it needn't be nearer the real one than the gap without.", "r²SCAN can choose the wrong magnetic order, or give one to a crystal that really has none."], "caution": "Some of these results are doubtful; see the notes after them.", "structure": {"cell": {"a": 3.978, "b": 13.945, "c": 10.383}, "sites": [["K", "4c", 0, 0.2572, 0.25], ["Cu", "4c", 0, 0.5341, 0.25], ["U", "4a", 0, 0, 0], ["S", "4c", 0, 0.9396, 0.25], ["S", "8f", 0, 0.3754, 0.5659]], "relaxed_in": "r²SCAN", "starting_structure": "a measured one from the Crystallography Open Database"}, "values": {"has_imaginary_modes": null, "highest_frequency_cm-1": null, "mean_frequency_cm-1": null, "zero_point_energy_meV_per_atom": null, "vibrational_entropy_J_per_K_mol_atoms": null, "isochoric_heat_capacity_J_per_K_mol_atoms": null}, "ground_state": {"method": "r²SCAN", "program": "dft", "energy_above_hull_meV_per_atom": 0, "magnetic_order": "ferromagnetic", "kind_of_order_is_decided_in_this_method": false}, "notes_on_the_results": {"notes": ["The spectrum isn't settled, since shifts of the atoms by about 0.003 Å changed the energy or the moments by more than harmonic forces allow.", "So the following numbers, which the forces give all the same, don't count as values. They may be far off, and show neither that the crystal is stable nor that it would distort. They were found by frozen waves at 6 distinct wavevectors, interpolated by phonopy from a superlattice that is at least 7 Å across. The lowest mode is 508i cm⁻¹ at q = (1/2, 1/2, 0).", "At Γ the optical modes are at 51, 63, 72, 81, 81, 81, 93, 96, 100, 100, 118, 120, 123, 124, 127, 204, 205, 207, 216, 217, 220, 224, 224, 228, 241, 253, 255, 258, 260, 273, 282, 286 and 289 cm⁻¹. That is without the field of a longitudinal wave, with which the highest is 323 cm⁻¹. The whole spectrum's top is 486 cm⁻¹.", "On the zone's boundary, where a wave doubles the cell, the lowest mode at each point is 508i cm⁻¹ at q = (1/2, 1/2, 0), 261i cm⁻¹ at q = (1/2, 1/2, 1/2), 225i cm⁻¹ at q = (1, 0, 1/2) ≡ (0, 1, 1/2), 177i cm⁻¹ at q = (0, 0, 1/2) and 173i cm⁻¹ at q = (1, 0, 0) ≡ (0, 1, 0).", "With every imaginary mode, which is 8.6% of all, taken as a real one of the same size, the sums over the zone give a mean frequency of 176 cm⁻¹, a zero-point energy of 32.7 meV per atom, and at 298 K an entropy of 34.6 and a heat capacity of 23.2 J/(K·mol of atoms).", "The remaining notes are on the crystal's structure and ground state.", "The magnetic order is undecided, since the states that were compared may fill their orbitals differently."]}, "run_times": {"this_property": ["r²SCAN single point, 15 runs (12 atoms, 192 k-points, spin-polarised): 4.5 to 15 min each on 16 vCPUs (AMD EPYC), summing to 3.1 h.", "r²SCAN single point, 40 runs (24 atoms, 96 k-points, spin-polarised): 12 to 36 min each on 32 vCPUs (AMD EPYC), summing to 16 h.", "r²SCAN single point, with its SCF unconverged, 71 runs (24 atoms, 96 k-points, spin-polarised): 14 to 46 min each on 16 vCPUs, summing to 30 h.", "PBEsol+U single point, 5 runs (12 atoms, spin-polarised): from 18 s (20 k-points, light settings) to 60 s (48 k-points) on 4 vCPUs (AMD EPYC), summing to 3.0 min.", "PBEsol+U single point (12 atoms, 40 k-points, spin-polarised): 84 s on 16 vCPUs (AMD EPYC).", "PBEsol+U search for the lowest filling of the orbitals, 3 runs (12 atoms, 12 k-points, spin-polarised, light settings): 24 s to 2.6 min each on 4 vCPUs (AMD EPYC), summing to 5.0 min.", "PBEsol+U relaxation (12 atoms, 48 k-points, spin-polarised, 7 steps): 5.5 min on 4 vCPUs (AMD EPYC).", "PBEsol+U relaxation, 3 runs (12 atoms, spin-polarised): from 64 s (40 k-points, 4 steps) to 88 s (150 k-points, 2 steps) on 16 vCPUs (AMD EPYC), summing to 3.9 min.", "PBEsol+U single point, with its SCF unconverged (12 atoms, 40 k-points, spin-polarised): 1.7 min on 4 vCPUs (AMD EPYC).", "PBEsol+U single point with band energies, 3 runs (12 atoms, 150 k-points, spin-polarised): from 29 s (bands at 30 k-points) to 53 s (bands at 105 k-points) on 16 vCPUs, summing to 1.9 min.", "PBEsol+U DFPT permittivity and Born charges with their ground state (12 atoms, 56 k-points, 240-point k-mesh for the field's response in a reduced basis, spin-polarised): 4.4 min on 16 vCPUs (AMD EPYC).", "phonopy, phonon spectrum and thermal properties from given force constants (12 atoms): 6 s on 4 vCPUs (Intel Xeon).", "Together these used 1055 vCPU-hours."]}}